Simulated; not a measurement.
{"formula": "Tl3InCr2Se6", "space_group": "C2/m", "property": "plasma frequency and Fermi velocity", "method": {"name": "r²SCAN+rVV10", "program": "The DFT code and BoltzTraP2 26.3.1", "known_error": "In our tests on 28 metals, its plasma frequencies missed the measured ones by 13% in the median and were mostly too high, most of all in the magnets Fe and FeSn, at 1.7 and 2.6 times the measured."}, "notes": ["BoltzTraP2 interpolated the bands from 546 irreducible k-points. The sums over the Fermi surface are at 300 K, without spin–orbit coupling. The plasma frequency is Drude's, unscreened. All electrons are taken to have one mean free path λ, which isn't calculated. Correlations that make electrons heavier are left out.", "These are the figures of the magnetic order that is given, and can change much with that order.", "The remaining notes are on the crystal's structure and ground state.", "Without a U, r²SCAN+rVV10 can turn an insulating sulfide or selenide with moments into a metal, as r²SCAN did GaV₄S₈ in our tests, though most such metals had no gap in HSE06 either.", "r²SCAN+rVV10 can give a metal moments that are too large, or that the real one lacks, and can choose the wrong order."], "caution": "Some of these results are doubtful; see the notes after them.", "structure": {"cell": {"a": 6.684, "b": 11.574, "c": 7.856, "beta": 106.37}, "sites": [["Tl", "2a", 0, 0, 0], ["Tl", "4g", 0, 0.3412, 0], ["In", "2d", 0, 0.5, 0.5], ["Cr", "4h", 0, 0.167, 0.5], ["Se", "4i", 0.2086, 0, 0.6816], ["Se", "8j", 0.2394, 0.3236, 0.6892]], "relaxed_in": "r²SCAN+rVV10", "starting_structure": "a calculated one from the Alexandria database"}, "values": {"plasma_frequency_eV": 0.82, "rms_fermi_velocity_1e5_m_per_s": 3.7, "resistivity_times_mean_free_path_1e-16_ohm_m2": 281, "lowest_plasma_frequency_eV": 0.59, "highest_plasma_frequency_eV": 1.05, "resistivity_times_mean_free_path_along_best_axis_1e-16_ohm_m2": 187, "resistivity_times_mean_free_path_along_worst_axis_1e-16_ohm_m2": 486, "spin_polarisation_of_current_percent": 47}, "ground_state": {"method": "r²SCAN+rVV10", "program": "dft", "energy_above_hull_meV_per_atom": 21, "magnetic_order": "ferromagnetic"}, "notes_on_the_results": {"notes": ["The plasma frequency is 1.05 eV along c, 0.76 normal to the bc plane and 0.59 along b, with a root mean square of 0.82.", "The resistivity times λ is 187 × 10⁻¹⁶ Ω m² at 11° from c, 306 at 11° from the normal to the bc plane and 486 along b, with a harmonic mean of 281.", "The mean plasma frequency is 0.71 eV for the majority spin and 0.43 eV for the minority spin, which add in squares. In these sums the two spins have 0.04 and 0.01 states per eV and atom, with root-mean-square velocities of 3.54 and 4.29 × 10⁵ m/s. With one relaxation time, the current's spin polarisation is 47%, in favour of the majority spin.", "In this method it has few carriers, whose number rests on a slight overlap of the bands, so these figures are only rough."]}, "run_times": {"this_property": ["r²SCAN+rVV10 single point with band energies, 5 runs (12 atoms, 360 k-points, spin-polarised): from 53 s (bands at 77 k-points) to 5.2 min (bands at 546 k-points) on 16 vCPUs (Intel Xeon), summing to 11 min.", "BoltzTraP2, band interpolation and Boltzmann transport, 3 runs (12 atoms, 5 bands): from 2 s (77 irreducible k-points) to 5 s (546 irreducible k-points) on 4 vCPUs, summing to 9 s.", "Together these used 2.9 vCPU-hours."]}}